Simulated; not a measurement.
{"formula": "AgZnIn4", "space_group": "P4/mmm", "property": "orbital make-up of the electronic states", "method": {"name": "r²SCAN, with Löwdin's projections of the states", "program": "our DFT code", "known_error": "In our tests on 61 crystals, our DFT code and VASP agreed within 0.05 eV on a centre and 1 point on a share nine times in ten, but another choice of orbitals often changes a share by 10 to 60% of itself, and typically moves a centre by 0.1 eV, or by 0.3 for an early metal's d and 0.7 for a metal's p."}, "notes": ["Our DFT code projects the states on free atoms' orbitals, made orthogonal by Löwdin's method, and our own script averages over energy, so counts and shares are approximate.", "A shell's centre is the mean energy of the middle 80% of its filled states, over all its element's atoms, and its marks are the means around their 10% and 90% points. Its count includes its share of the bonds, so a formally empty shell has one too.", "In our tests against measurement (in arXiv:1505.05245 and arXiv:2007.11150), r²SCAN put the d states of Zn and Cd 1.6 to 3.2 eV too high.", "Energies are from the Fermi level, and states are counted down to −12 eV, or −17 for Zn 3d, In 5s and In 5p. A shell may have gaps between its marks, so its centre is a mean and needn't be a level. Weight in a distant band can pull a mark far out, and the centre too.", "Densities of states are of both spins, and are converged to about 5%, except beside narrow peaks and in dips. Those at the Fermi level are averaged over about 0.1 eV, so beside a steep edge they take in its tail.", "The rest of the states lies in shells that aren't named, such as most elements' outer s, or in no orbital, as between the atoms. Most metals' empty p shells aren't projected on, so their neighbours' counts and shares take in part of that weight.", "These states are calculated without spin–orbit coupling, which would split In 5p."], "structure": {"cell": {"a": 4.619, "c": 6.653}, "sites": [["Ag", "1a", 0, 0, 0], ["Zn", "1d", 0.5, 0.5, 0.5], ["In", "4i", 0, 0.5, 0.2537]], "relaxed_in": "r²SCAN", "starting_structure": "a guess, made by putting other elements into another crystal's structure, and relaxing or resizing it with learned potentials"}, "values": {"filled_shells": {"Ag 4d": {"electrons_per_atom": 9.7, "centre_eV": -5.61, "lower_mark_eV": -6.3, "upper_mark_eV": -4.7}, "Zn 3d": {"electrons_per_atom": 9.9, "centre_eV": -7.84, "lower_mark_eV": -8.0, "upper_mark_eV": -7.7}, "In 5s": {"electrons_per_atom": 1.3, "centre_eV": -5.33, "lower_mark_eV": -8.5, "upper_mark_eV": -1.3}, "In 5p": {"electrons_per_atom": 2.1, "centre_eV": -3.28, "lower_mark_eV": -7.5, "upper_mark_eV": -0.6}}, "states_at_the_fermi_level_per_eV_per_atom": 0.36, "mean_states_per_eV_per_atom_in_ranges_from_the_fermi_level": {"−1.5 to 0 eV": 0.36, "−0.3 to 0 eV": 0.36, "0 to 0.3 eV": 0.32, "0 to 1.5 eV": 0.35}, "shares_at_the_fermi_level_percent": {"In 5p": 67, "In 5s": 21, "Ag 4d": 2, "Zn 3d": 1, "the rest": 9}, "states_at_the_fermi_level_per_eV_per_atom_of_its_element": {"Ag 4d": 0.054, "Zn 3d": 0.012, "In 5s": 0.11, "In 5p": 0.36}}, "ground_state": {"method": "r²SCAN", "program": "our DFT code", "energy_above_hull_meV_per_atom": 0, "magnetic_order": "none"}, "notes_on_the_results": {"notes": ["Within 1.5 eV of the Fermi level the density of states, per eV and atom and averaged over about 0.1 eV, is highest (0.39) at −1.30 eV. Within 1.5 eV of the Fermi level it is lowest (0.31) at +0.95 eV."]}, "run_times": {"this_property": ["Our DFT code, r²SCAN single point with density of states (6 atoms, 384 k-points, 1,960-point k-mesh for the density of states): 50 s on 4 vCPUs (AMD EPYC)."]}}